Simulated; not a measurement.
{"formula": "VCoRu2", "space_group": "P4/mmm", "property": "Mössbauer parameters", "of": {"nucleus": "99Ru"}, "method": {"name": "r²SCAN", "program": "dft", "known_error": "In our tests its isomer shifts missed 11 measured ones by 0.06 mm/s on average, of a range of 1.9."}, "notes": ["The parameters are for atoms at rest. Velocities are for the γ ray of 89.4 keV. The coupling is eQVzz, for the excited level's tabulated quadrupole moment Q of +231 mb (Stone, IAEA, INDC(NDS)-0833, 2021).", "The hyperfine field rests on the calculated magnetic order, leaves out its orbital and dipolar parts, which can be as large, and isn't given as a value. In our tests on two oxides, with parallel spins, it was 0.9 and 2.9 times the measured one.", "The isomer shift is against Ru metal, from the density at the nucleus by a straight line that is fitted to the measured shifts of 11 sites. Four of those are complex ions, which we calculated in salts of our own choice. We haven't compared this nucleus's calculated couplings with measured ones.", "The gradients are those of the magnetic state, whose order, uneven filling of the orbitals or slight distortion can give a site a gradient or an asymmetry that the structure's symmetry forbids.", "Where the asymmetry is near 1, the signs and Vzz's axis say little.", "A range runs over a site's atoms, which the magnetic state makes differ.", "The remaining notes are on the crystal's structure and ground state.", "r²SCAN puts the magnetic metals Cr, Fe and Co too low in energy beside many of their compounds, so one that has been made can seem unstable, most of all where that element is among its competing phases.", "r²SCAN can give a metal moments that are too large, or that the real one lacks, and can choose the wrong order."], "caution": "The crystal's structure or ground state is in some doubt; see the notes after the results.", "structure": {"cell": {"a": 3.746, "c": 3.604}, "sites": [["V", "1a", 0, 0, 0], ["Co", "1c", 0.5, 0.5, 0], ["Ru", "2e", 0, 0.5, 0.5]], "relaxed_in": "r²SCAN", "starting_structure": "a calculated one from the Alexandria database"}, "values": {"sites": {"Ru": {"isomer_shift_mm_per_s": 0.11, "quadrupole_coupling_mm_per_s": {"from": -0.16, "to": 0.17}, "Vzz_1e21_V_per_m2": {"from": -2.07, "to": 2.23}, "asymmetry": {"from": 0.36, "to": 0.96}, "contact_hyperfine_field_T": null}}}, "ground_state": {"method": "r²SCAN", "program": "dft", "energy_above_hull_meV_per_atom": 117, "magnetic_order": "antiferromagnetic"}, "notes_on_the_results": {"notes": ["At Ru the calculation gives a contact hyperfine field of size 0.0 to 6.8 T.", "By Löwdin's projections, Ru's d orbitals hold 7.33 electrons, and dxy + dx²−y² − (dxz + dyz)/2 − dz² is −0.07, with z along the axis of Vzz. These counts move charge from anions to cations, so they compare only between sites with like neighbours, and to about 0.03 electron. A positive imbalance makes Vzz more positive, but uneven p orbitals, which aren't counted, often outweigh it.", "The remaining notes are on the crystal's structure and ground state.", "Another structure of this formula, one built by analogy in space group Fm-3m, lies 20 meV per atom below the crystal.", "In its magnetic order, a distortion strains the crystal by up to 0.6%, which is averaged out in the structure that is given."]}, "run_times": {"this_property": ["r²SCAN single point with electric field gradients, 2 runs (8 atoms, spin-polarised): 76 s (3,840 k-points) and 1.8 min (1,728 k-points) on 16 vCPUs (Intel Xeon).", "r²SCAN single point (8 atoms, 2,156 k-points, spin-polarised): 61 s on 16 vCPUs (Intel Xeon).", "Together these used 66 vCPU-minutes."]}}